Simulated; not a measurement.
{"formula": "RuSi", "space_group": "P2_13", "property": "relaxed structure and formation energy", "method": {"name": "r²SCAN", "program": "dft", "known_error": "On alloys and other crystals with few anions or none in our tests, it missed measured formation enthalpies by 0.05 eV per atom and volumes by 1.5% on average."}, "notes": ["A learned potential took the relaxation's first steps, and DFT finished it. No distortion of lower symmetry was looked for, except any that an order of spins or orbitals brings, so the crystal may be unstable against one.", "The hull is built from a list of measured and predicted phases of these elements, in the same method. Most of those were relaxed by a learned potential and then loosely by DFT, which in a few left the potential's cell as it was.", "In our tests the cohesive energies of 22 transition metals missed by 0.4 eV per atom on average, and a compound carries its elements' errors in proportion.", "The formation energy is relative to hcp Ru and diamond Si.", "In an intermetallic compound, boride, carbide or silicide of a transition metal, the gap in r²SCAN can be too wide as well as too narrow."], "caution": "Some of these results are doubtful; see the notes after them.", "values": {"formation_energy_eV_per_atom": -0.66, "energy_above_hull_meV_per_atom": 0, "cohesive_energy_eV_per_atom": 6.14, "band_gap_eV": 0.3, "gap_is_direct": false, "least_direct_gap_eV": 0.4, "density_g_per_cm3": 8.24, "volume_Å3_per_atom": 13.02, "magnetic_order": "none", "dimensions_of_bonding": 3, "is_polar": false, "nearest_neighbours_Å": {"Ru–Si": 2.38}, "neighbours": {"Ru": "7 Si (1 at 2.38, 3 at 2.41 and 3 at 2.70 Å) and 6 Ru at 2.88 Å", "Si": "7 Ru (1 at 2.38, 3 at 2.41 and 3 at 2.70 Å)"}, "shortest_distances_of_other_pairs_Å": {"Si–Si": 2.92}, "lowest_mixture_of_other_formulas": [{"formula": "Ru4Si3", "space_group": "Pnma", "share_of_atoms": 0.583, "formation_energy_eV_per_atom": -0.555, "structure_is_from": "the Materials Project"}, {"formula": "Ru2Si3", "space_group": "Pbcn", "share_of_atoms": 0.417, "formation_energy_eV_per_atom": -0.623, "structure_is_from": "the Materials Project"}], "energy_above_that_mixture_meV_per_atom": -76}, "measured": ["The measured band gap is 0.26 eV, at an unstated temperature, from transport properties, taken here to be of the form with space group P2_13 (Hohl et al., Journal of Alloys and Compounds, 1998).", "A measured gap includes the effects of vibrations and of spin–orbit coupling, which usually narrow it, and an optical one is lower again by the exciton's binding. Where the gap is indirect, a value that isn't said to be direct or indirect may be the lowest direct gap.", "Measured: band gap 0.31 eV (activated resistivity).", "Measured: density 8.25 g/cm³ (FeSi type).", "Measured: density 8.3 g/cm³ (cubic, T^4).", "Measured on RuSi (phase not stated): formation enthalpy -84.098 kJ/mol.", "Measured on RuSi (phase not stated): formation enthalpy -84.5 kJ/mol (298 K).", "Measured on RuSi (phase not stated): formation enthalpy -0.347 eV/atom (298 K)."], "structure": {"cell": {"a": 4.705}, "sites": [["Ru", "4a", 0.1205, 0.1205, 0.1205], ["Si", "4a", 0.4123, 0.4123, 0.4123]], "relaxed_in": "r²SCAN", "before_relaxation": {"source": "a calculated one from the Materials Project", "space_group": "P2_13", "cell": {"a": 4.709}, "sites": [["Ru", "4a", 0.1206, 0.1206, 0.1206], ["Si", "4a", 0.4124, 0.4124, 0.4124]]}}, "notes_on_the_results": {"notes": ["With a gap as narrow as this crystal's, r²SCAN can put the wrong valley lowest, as it does in Ge.", "Another structure of this formula, one from the Materials Project in space group Pm-3m, lies 10 meV per atom above the crystal.", "The relaxed crystal is itself among the listed phases, one from the Materials Project, and the Materials Project or the COD lists a sample in its space group.", "No moments survive from a start with parallel spins.", "The band gap is indirect, from a point near k = (0.25, 0, 0) to a point near k = (0.35, 0.15, 0.1). At their nearest, the two edges' k-points lie 0.28 Å⁻¹ apart. The least direct gap lies at a point near k = (0.33, 0.12, 0). Here k is in the reciprocal axes of the conventional cell."]}, "run_times": {"relaxation_and_ground_state": ["r²SCAN single point, 4 runs (8 atoms): from 2 s (108 k-points, light settings) to 10 s (5×5×5 k-mesh, spin-polarised) on 4 vCPUs (AMD EPYC), summing to 20 s.", "r²SCAN relaxation (8 atoms, 250 k-points, 4 steps): 12 s on 4 vCPUs (AMD EPYC).", "r²SCAN single point with band energies, 2 runs (8 atoms, 250 k-points): 7 s (bands at 42 k-points) and 9 s (bands at 71 k-points) on 4 vCPUs (AMD EPYC).", "Together these used 3.2 vCPU-minutes."]}}